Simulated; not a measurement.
{"material": "amorphous Ta₀.₇Zn₀.₃O₁.₄₉N₀.₃₇ on GaN", "family": "amorphous insulators on GaN and silicon carbide", "design": {"channel": "GaN", "host": "Ta", "guest": "Zn", "share": 0.3, "nitrogen": 0.2}, "what": "one periodic stack of amorphous Ta₀.₇Zn₀.₃O₁.₄₉N₀.₃₇ and GaN(0001), with two interfaces", "formula": "Ga120Ta28Zn12H18N136O67", "method": "Quenched from the melt with the learned potential PET-MAD, and partly relaxed in r²SCAN with the channel's inner planes held. The barriers use this stack's line-up, HSE06 edges for the channel, and dielectric-dependent PBE0 edges for the vibrating glass. The channel is two mirrored halves, whose backs are capped with hydrogen and face each other across a gap.", "check_against_measurements": {"summary": "Barriers for holes were compared with 18 photoemission values from three groups, mostly of simple oxides on GaN. A change of insulator within one group's values was 0.63 eV off, against 1.03 eV for predicting no change, but among the metal oxides alone it was hardly better than predicting no change. Barriers for electrons failed the same check (1.6 eV off, no better than no change), and oxynitrides, the interface's own dipole and the other properties are unchecked.", "properties": {"barrier for holes": {"bar": "missed, with an error in a change of 0.63 eV, where 0.5 was allowed and predicting no change gives 1.03", "least_change_taken_as_resolved": "0.65 eV"}}, "failed": {"barrier for electrons": "an error in a change of 1.63 eV, against a bar of 0.50 and 1.60 for predicting no change"}}, "known_limit": "Against 12 measured cases on GaN and SiC, ten of this method's conduction edges were within about 0.8 eV, as often high as low. MgO's was about 3 eV too low, and that of an oxide of Al and Ti 1.5 eV too high. So a change in the barrier for electrons between insulators was no better than predicting none.", "caveats": ["By our own rule, a cell is partly crystallised if its cations' strongest Bragg peak is over half a perfect crystal's. Glassy ones have 0.15 to 0.4 of it, and some lie between.", "The hybrid's gaps of these glasses can miss those of real films by about 2 eV either way. Silica's is 9.9 eV against a measured 8.9 (Afanas'ev and Stesmans, 2000), and MgO's barriers on GaN are 2.3 eV for holes and 0.1 for electrons, against a measured 1.2 and 2.8 (Supardan and colleagues, 2019)."], "against_photoemission": "This very pair wasn't compared. In the check's Ta₂O₅ on GaN, the insulator's conduction edge over the channel's valence edge is 0.78 eV above one group's measured value, and the barrier for holes is 0.44 eV above one group's measured value. Nitrogen moves the valence edge, and this design may miss by another amount.", "quench_ps": 13.8, "partly_crystallised": false, "strongest_bragg_peak_of_the_cations": 0.249, "barriers_ev": {"electrons": 1.031, "holes": 0.14}, "r2scan_gap_at_one_k_point_ev": 1.344, "largest_force_left_ev_angstrom": 0.403, "structure_from_learned_potential": {"lattice_angstrom": [[9.567, 5.524, 0.0], [-9.567, 5.524, 0.0], [0.0, 0.0, 48.544]], "sites_fractional": [["Ga", 0.9976, 0.4973, 0.5769], ["Ga", 0.1667, 0.8313, 0.5783], ["Ga", 0.9949, 0.9951, 0.5784], ["Ga", 0.1629, 0.3306, 0.5781], ["Ga", 0.3316, 0.6672, 0.5786], ["Ga", 0.3306, 0.1635, 0.5762], ["Ga", 0.4992, 0.4992, 0.5763], ["Ga", 0.6632, 0.8351, 0.5748], ["Ga", 0.4962, 0.9989, 0.5781], ["Ga", 0.6654, 0.3334, 0.5765], ["Ga", 0.8338, 0.6647, 0.5779], ["Ga", 0.8331, 0.1684, 0.5765], ["N", 0.1645, 0.665, 0.5647], ["N", 0.3305, 0.9964, 0.564], ["N", 0.1619, 0.1632, 0.5654], ["N", 0.3306, 0.499, 0.5655], ["N", 0.4946, 0.8325, 0.5636], ["N", 0.4974, 0.3314, 0.5642], ["N", 0.6679, 0.6679, 0.5649], ["N", 0.8337, 0.0009, 0.5641], ["N", 0.6632, 0.1646, 0.565], ["N", 0.8325, 0.4995, 0.5639], ["N", 0.0003, 0.8324, 0.5651], ["N", 0.9998, 0.3334, 0.5636], ["Ga", 0.1667, 0.6668, 0.5246], ["Ga", 0.3329, 0.9987, 0.5242], ["Ga", 0.1655, 0.1661, 0.5247], ["Ga", 0.3325, 0.5002, 0.5247], ["Ga", 0.4984, 0.8333, 0.524], ["Ga", 0.4998, 0.3329, 0.524], ["Ga", 0.6676, 0.6669, 0.5243], ["Ga", 0.8343, 0.0006, 0.5241], ["Ga", 0.6659, 0.1659, 0.5245], ["Ga", 0.8338, 0.5003, 0.5241], ["Ga", 0.0005, 0.8334, 0.5248], ["Ga", 0.0003, 0.3337, 0.524], ["N", 0.0, 0.5, 0.5113], ["N", 0.1667, 0.8333, 0.5113], ["N", 0.0, 0.0, 0.5113], ["N", 0.1667, 0.3333, 0.5113], ["N", 0.3333, 0.6667, 0.5113], ["N", 0.3333, 0.1667, 0.5113], ["N", 0.5, 0.5, 0.5113], ["N", 0.6667, 0.8333, 0.5113], ["N", 0.5, 0.0, 0.5113], ["N", 0.6667, 0.3333, 0.5113], ["N", 0.8333, 0.6667, 0.5113], ["N", 0.8333, 0.1667, 0.5113], ["Ga", 0.0, 0.5, 0.471], ["Ga", 0.1667, 0.8333, 0.471], ["Ga", 0.0, 0.0, 0.471], ["Ga", 0.1667, 0.3333, 0.471], ["Ga", 0.3333, 0.6667, 0.471], ["Ga", 0.3333, 0.1667, 0.471], ["Ga", 0.5, 0.5, 0.471], ["Ga", 0.6667, 0.8333, 0.471], ["Ga", 0.5, 0.0, 0.471], ["Ga", 0.6667, 0.3333, 0.471], ["Ga", 0.8333, 0.6667, 0.471], ["Ga", 0.8333, 0.1667, 0.471], ["N", 0.1667, 0.6667, 0.4578], ["N", 0.3333, 1.0, 0.4578], ["N", 0.1667, 0.1667, 0.4578], ["N", 0.3333, 0.5, 0.4578], ["N", 0.5, 0.8333, 0.4578], ["N", 0.5, 0.3333, 0.4578], ["N", 0.6667, 0.6667, 0.4578], ["N", 0.8333, 1.0, 0.4578], ["N", 0.6667, 0.1667, 0.4578], ["N", 0.8333, 0.5, 0.4578], ["N", 0.0, 0.8333, 0.4578], ["N", 1.0, 0.3333, 0.4578], ["Ga", 0.1667, 0.6667, 0.4175], ["Ga", 0.3333, 1.0, 0.4175], ["Ga", 0.1667, 0.1667, 0.4175], ["Ga", 0.3333, 0.5, 0.4175], ["Ga", 0.5, 0.8333, 0.4175], ["Ga", 0.5, 0.3333, 0.4175], ["Ga", 0.6667, 0.6667, 0.4175], ["Ga", 0.8333, 1.0, 0.4175], ["Ga", 0.6667, 0.1667, 0.4175], ["Ga", 0.8333, 0.5, 0.4175], ["Ga", 0.0, 0.8333, 0.4175], ["Ga", 1.0, 0.3333, 0.4175], ["N", 0.0, 0.5, 0.4043], ["N", 0.1667, 0.8333, 0.4043], ["N", 0.0, 0.0, 0.4043], ["N", 0.1667, 0.3333, 0.4043], ["N", 0.3333, 0.6667, 0.4043], ["N", 0.3333, 0.1667, 0.4043], ["N", 0.5, 0.5, 0.4043], ["N", 0.6667, 0.8333, 0.4043], ["N", 0.5, 0.0, 0.4043], ["N", 0.6667, 0.3333, 0.4043], ["N", 0.8333, 0.6667, 0.4043], ["N", 0.8333, 0.1667, 0.4043], ["Ga", 0.0, 0.5, 0.364], ["Ga", 0.1667, 0.8333, 0.364], ["Ga", 0.0, 0.0, 0.364], ["Ga", 0.1667, 0.3333, 0.364], ["Ga", 0.3333, 0.6667, 0.364], ["Ga", 0.3333, 0.1667, 0.364], ["Ga", 0.5, 0.5, 0.364], ["Ga", 0.6667, 0.8333, 0.364], ["Ga", 0.5, 0.0, 0.364], ["Ga", 0.6667, 0.3333, 0.364], ["Ga", 0.8333, 0.6667, 0.364], ["Ga", 0.8333, 0.1667, 0.364], ["N", 0.1667, 0.6667, 0.3508], ["N", 0.3333, 1.0, 0.3508], ["N", 0.1667, 0.1667, 0.3508], ["N", 0.3333, 0.5, 0.3508], ["N", 0.5, 0.8333, 0.3508], ["N", 0.5, 0.3333, 0.3508], ["N", 0.6667, 0.6667, 0.3508], ["N", 0.8333, 1.0, 0.3508], ["N", 0.6667, 0.1667, 0.3508], ["N", 0.8333, 0.5, 0.3508], ["N", 0.0, 0.8333, 0.3508], ["N", 1.0, 0.3333, 0.3508], ["H", 0.3333, 1.0, 0.3298], ["H", 0.1667, 0.1667, 0.3298], ["H", 0.3333, 0.5, 0.3298], ["H", 0.5, 0.8333, 0.3298], ["H", 0.6667, 0.6667, 0.3298], ["H", 0.6667, 0.1667, 0.3298], ["H", 0.8333, 0.5, 0.3298], ["H", 0.0, 0.8333, 0.3298], ["H", 1.0, 0.3333, 0.3298], ["Ga", 0.0009, 0.4976, 0.0008], ["Ga", 0.1649, 0.833, 0.0027], ["Ga", 0.0007, 0.0014, 0.9991], ["Ga", 0.1683, 0.3359, 0.0001], ["Ga", 0.3382, 0.6718, 0.0008], ["Ga", 0.3322, 0.1697, 0.0023], ["Ga", 0.4993, 0.5059, 0.0003], ["Ga", 0.6701, 0.8408, 0.0013], ["Ga", 0.4991, 0.0056, 0.9981], ["Ga", 0.6666, 0.339, 0.9994], ["Ga", 0.8338, 0.6693, 0.9991], ["Ga", 0.8399, 0.1735, 0.9973], ["N", 0.1675, 0.6674, 0.0135], ["N", 0.3331, 0.0016, 0.0137], ["N", 0.1636, 0.1669, 0.0135], ["N", 0.3331, 0.5027, 0.0137], ["N", 0.5045, 0.8427, 0.013], ["N", 0.4992, 0.3374, 0.0134], ["N", 0.6692, 0.6718, 0.0132], ["N", 0.837, 0.007, 0.0126], ["N", 0.6695, 0.1713, 0.0108], ["N", 0.836, 0.5044, 0.0126], ["N", 0.9981, 0.8342, 0.0131], ["N", 0.0018, 0.3335, 0.0139], ["Ga", 0.1667, 0.6661, 0.0537], ["Ga", 0.3341, 0.0002, 0.0538], ["Ga", 0.1656, 0.1665, 0.0536], ["Ga", 0.3331, 0.5, 0.0536], ["Ga", 0.5007, 0.8351, 0.0534], ["Ga", 0.5003, 0.3342, 0.0536], ["Ga", 0.6673, 0.6673, 0.0535], ["Ga", 0.8345, 0.002, 0.053], ["Ga", 0.6676, 0.1671, 0.0523], ["Ga", 0.834, 0.5009, 0.0532], ["Ga", 0.9991, 0.8334, 0.0535], ["Ga", 0.0, 0.3327, 0.0535], ["N", 0.0, 0.5, 0.0667], ["N", 0.1667, 0.8333, 0.0667], ["N", 0.0, 0.0, 0.0667], ["N", 0.1667, 0.3333, 0.0667], ["N", 0.3333, 0.6667, 0.0667], ["N", 0.3333, 0.1667, 0.0667], ["N", 0.5, 0.5, 0.0667], ["N", 0.6667, 0.8333, 0.0667], ["N", 0.5, 0.0, 0.0667], ["N", 0.6667, 0.3333, 0.0667], ["N", 0.8333, 0.6667, 0.0667], ["N", 0.8333, 0.1667, 0.0667], ["Ga", 0.0, 0.5, 0.107], ["Ga", 0.1667, 0.8333, 0.107], ["Ga", 0.0, 0.0, 0.107], ["Ga", 0.1667, 0.3333, 0.107], ["Ga", 0.3333, 0.6667, 0.107], ["Ga", 0.3333, 0.1667, 0.107], ["Ga", 0.5, 0.5, 0.107], ["Ga", 0.6667, 0.8333, 0.107], ["Ga", 0.5, 0.0, 0.107], ["Ga", 0.6667, 0.3333, 0.107], ["Ga", 0.8333, 0.6667, 0.107], ["Ga", 0.8333, 0.1667, 0.107], ["N", 0.1667, 0.6667, 0.1202], ["N", 0.3333, 1.0, 0.1202], ["N", 0.1667, 0.1667, 0.1202], ["N", 0.3333, 0.5, 0.1202], ["N", 0.5, 0.8333, 0.1202], ["N", 0.5, 0.3333, 0.1202], ["N", 0.6667, 0.6667, 0.1202], ["N", 0.8333, 1.0, 0.1202], ["N", 0.6667, 0.1667, 0.1202], ["N", 0.8333, 0.5, 0.1202], ["N", 0.0, 0.8333, 0.1202], ["N", 1.0, 0.3333, 0.1202], ["Ga", 0.1667, 0.6667, 0.1605], ["Ga", 0.3333, 1.0, 0.1605], ["Ga", 0.1667, 0.1667, 0.1605], ["Ga", 0.3333, 0.5, 0.1605], ["Ga", 0.5, 0.8333, 0.1605], ["Ga", 0.5, 0.3333, 0.1605], ["Ga", 0.6667, 0.6667, 0.1605], ["Ga", 0.8333, 1.0, 0.1605], ["Ga", 0.6667, 0.1667, 0.1605], ["Ga", 0.8333, 0.5, 0.1605], ["Ga", 0.0, 0.8333, 0.1605], ["Ga", 1.0, 0.3333, 0.1605], ["N", 0.0, 0.5, 0.1737], ["N", 0.1667, 0.8333, 0.1737], ["N", 0.0, 0.0, 0.1737], ["N", 0.1667, 0.3333, 0.1737], ["N", 0.3333, 0.6667, 0.1737], ["N", 0.3333, 0.1667, 0.1737], ["N", 0.5, 0.5, 0.1737], ["N", 0.6667, 0.8333, 0.1737], ["N", 0.5, 0.0, 0.1737], ["N", 0.6667, 0.3333, 0.1737], ["N", 0.8333, 0.6667, 0.1737], ["N", 0.8333, 0.1667, 0.1737], ["Ga", 0.0, 0.5, 0.214], ["Ga", 0.1667, 0.8333, 0.214], ["Ga", 0.0, 0.0, 0.214], ["Ga", 0.1667, 0.3333, 0.214], ["Ga", 0.3333, 0.6667, 0.214], ["Ga", 0.3333, 0.1667, 0.214], ["Ga", 0.5, 0.5, 0.214], ["Ga", 0.6667, 0.8333, 0.214], ["Ga", 0.5, 0.0, 0.214], ["Ga", 0.6667, 0.3333, 0.214], ["Ga", 0.8333, 0.6667, 0.214], ["Ga", 0.8333, 0.1667, 0.214], ["N", 0.1667, 0.6667, 0.2272], ["N", 0.3333, 1.0, 0.2272], ["N", 0.1667, 0.1667, 0.2272], ["N", 0.3333, 0.5, 0.2272], ["N", 0.5, 0.8333, 0.2272], ["N", 0.5, 0.3333, 0.2272], ["N", 0.6667, 0.6667, 0.2272], ["N", 0.8333, 1.0, 0.2272], ["N", 0.6667, 0.1667, 0.2272], ["N", 0.8333, 0.5, 0.2272], ["N", 0.0, 0.8333, 0.2272], ["N", 1.0, 0.3333, 0.2272], ["H", 0.3333, 1.0, 0.2482], ["H", 0.1667, 0.1667, 0.2482], ["H", 0.3333, 0.5, 0.2482], ["H", 0.5, 0.8333, 0.2482], ["H", 0.6667, 0.6667, 0.2482], ["H", 0.6667, 0.1667, 0.2482], ["H", 0.8333, 0.5, 0.2482], ["H", 0.0, 0.8333, 0.2482], ["H", 1.0, 0.3333, 0.2482], ["Zn", 0.2977, 0.2207, 0.6848], ["N", 0.1495, 0.4903, 0.6614], ["O", 0.9468, 0.175, 0.8654], ["O", 0.1855, 0.2783, 0.702], ["Zn", 0.823, 0.0047, 0.6339], ["O", 0.391, 0.3069, 0.7513], ["O", 0.8257, 0.4642, 0.8502], ["O", 0.3032, 0.1511, 0.9644], ["O", 0.8765, 0.9331, 0.9036], ["O", 0.5888, 0.2759, 0.8103], ["O", 0.8823, 0.2056, 0.9598], ["Ta", 0.1545, 0.6355, 0.6382], ["N", 0.0239, 0.726, 0.8828], ["N", 0.2967, 0.8539, 0.9133], ["Ta", 0.2988, 0.9794, 0.9429], ["N", 0.7265, 0.2061, 0.8434], ["Ta", 0.5022, 0.8382, 0.6371], ["O", 0.8535, 0.1816, 0.614], ["Ta", 0.0034, 0.3167, 0.6391], ["O", 0.4685, 0.0295, 0.9605], ["O", 0.3263, 0.1342, 0.6132], ["O", 0.31, 0.7877, 0.7921], ["O", 0.8429, 0.4035, 0.77], ["Ta", 0.9215, 0.667, 0.8489], ["O", 0.0065, 0.2222, 0.7664], ["Ta", 0.2487, 0.2367, 0.9336], ["O", 0.1264, 0.4664, 0.7197], ["O", 0.8886, 0.0414, 0.8198], ["N", 0.6167, 0.8635, 0.7923], ["O", 0.5083, 0.5378, 0.9628], ["Ta", 0.4769, 0.4886, 0.75], ["O", 0.6751, 0.5731, 0.7538], ["Ta", 0.2837, 0.8479, 0.8284], ["O", 0.1524, 0.9658, 0.6576], ["Zn", 0.5285, 0.3598, 0.8882], ["Ta", 0.7578, 0.1568, 0.6833], ["O", 0.1087, 0.256, 0.9146], ["O", 0.1364, 0.314, 0.616], ["N", 0.1941, 0.2648, 0.8152], ["Ta", 0.2617, 0.4879, 0.6947], ["O", 0.8561, 0.6591, 0.6161], ["N", 0.6864, 0.5096, 0.6642], ["O", 0.8362, 0.7773, 0.85], ["Ta", 0.8164, 0.8442, 0.94], ["O", 0.3634, 0.8701, 0.6615], ["O", 0.6464, 0.8688, 0.6114], ["Ta", 0.4542, 0.8986, 0.8904], ["O", 0.5005, 0.9737, 0.8266], ["O", 0.932, 0.161, 0.6644], ["N", 0.8258, 0.331, 0.6631], ["Ta", 0.3333, 0.0247, 0.6412], ["O", 0.5656, 0.0603, 0.6982], ["Ta", 0.0194, 0.3437, 0.9364], ["O", 0.3552, 0.6994, 0.9639], ["O", 0.8879, 0.311, 0.9054], ["Zn", 0.1177, 0.9288, 0.8904], ["O", 0.4447, 0.2735, 0.8567], ["Zn", 0.928, 0.4259, 0.7117], ["Zn", 0.8194, 0.2157, 0.7567], ["Ta", 0.691, 0.0101, 0.8199], ["O", 0.0731, 0.0197, 0.8603], ["O", 0.9698, 0.3604, 0.8196], ["O", 0.3595, 0.4113, 0.6654], ["O", 0.8151, 0.6778, 0.9592], ["Zn", 0.5009, 0.705, 0.9424], ["O", 0.746, 0.1629, 0.7924], ["Ta", 0.8994, 0.3141, 0.8668], ["O", 0.0004, 0.6564, 0.657], ["O", 0.8678, 0.7991, 0.6704], ["N", 0.8536, 0.2199, 0.7177], ["O", 0.4276, 0.3716, 0.921], ["Ta", 0.7861, 0.3571, 0.8118], ["O", 0.3565, 0.6925, 0.6953], ["Ta", 0.024, 0.227, 0.8056], ["O", 0.6897, 0.3605, 0.6139], ["Zn", 0.1823, 0.6609, 0.9486], ["O", 0.661, 0.3862, 0.9635], ["O", 0.8209, 0.5568, 0.8045], ["O", 0.1639, 0.8243, 0.6176], ["O", 0.5456, 0.833, 0.911], ["O", 0.9764, 0.9665, 0.961], ["Ta", 0.1554, 0.652, 0.8881], ["O", 0.0015, 0.7545, 0.7649], ["Ta", 0.5334, 0.5324, 0.6507], ["O", 0.9518, 0.9477, 0.6166], ["O", 0.1606, 0.828, 0.9634], ["Ta", 0.8459, 0.5814, 0.7649], ["N", 0.149, 0.5385, 0.9173], ["O", 0.6678, 0.9841, 0.6595], ["O", 0.3985, 0.5776, 0.7719], ["Ta", 0.4506, 0.7697, 0.7744], ["N", 0.2301, 0.0709, 0.9158], ["Zn", 0.0489, 0.2475, 0.7288], ["O", 0.1737, 0.3264, 0.9618], ["O", 0.5434, 0.7033, 0.6558], ["Ta", 0.982, 0.823, 0.6417], ["Ta", 0.5113, 0.1558, 0.843], ["O", 0.4388, 0.5259, 0.7148], ["O", 0.0656, 0.497, 0.8644], ["Ta", 0.8082, 0.4724, 0.6411], ["Zn", 0.2357, 0.1549, 0.8373], ["O", 0.6921, 0.4589, 0.9069], ["O", 0.5234, 0.0883, 0.8807], ["N", 0.3091, 0.027, 0.8323], ["N", 0.0053, 0.4913, 0.6167], ["N", 0.3228, 0.7691, 0.8622], ["Zn", 0.0769, 0.7459, 0.7291], ["O", 0.6681, 0.6824, 0.9214], ["O", 0.0223, 0.4858, 0.9635], ["N", 0.3337, 0.6938, 0.6177], ["O", 0.2499, 0.8783, 0.7157], ["N", 0.9013, 0.5769, 0.7216], ["Ta", 0.6414, 0.5083, 0.9399], ["Ta", 0.4067, 0.8784, 0.7046], ["O", 0.476, 0.9921, 0.617], ["O", 0.6867, 0.8602, 0.9622], ["O", 0.0821, 0.7401, 0.8262], ["O", 0.4776, 0.8524, 0.7393], ["Zn", 0.8209, 0.6286, 0.693], ["Ta", 0.8835, 0.9699, 0.865], ["O", 0.6939, 0.9329, 0.8558], ["O", 0.409, 0.1603, 0.6679], ["O", 0.5143, 0.5013, 0.6138]]}, "structure_after_r2scan": {"lattice_angstrom": [[9.567, 5.524, 0.0], [-9.567, 5.524, 0.0], [0.0, 0.0, 48.544]], "sites_fractional": [["Ga", 0.9995, 0.4963, 0.5769], ["Ga", 0.1672, 0.8298, 0.5779], ["Ga", 0.9973, 0.9955, 0.5785], ["Ga", 0.1661, 0.3309, 0.578], ["Ga", 0.335, 0.6688, 0.5791], ["Ga", 0.3333, 0.164, 0.5779], ["Ga", 0.5022, 0.5001, 0.5775], ["Ga", 0.6651, 0.8358, 0.5754], ["Ga", 0.4983, 0.0004, 0.5789], ["Ga", 0.6674, 0.3338, 0.5774], ["Ga", 0.8356, 0.6647, 0.5784], ["Ga", 0.8351, 0.1685, 0.577], ["N", 0.1668, 0.664, 0.5645], ["N", 0.3321, 0.9972, 0.5647], ["N", 0.1652, 0.1629, 0.5657], ["N", 0.3342, 0.5001, 0.5658], ["N", 0.4971, 0.8344, 0.5639], ["N", 0.4994, 0.332, 0.5649], ["N", 0.6699, 0.6685, 0.5651], ["N", 0.8358, 0.0013, 0.5643], ["N", 0.6656, 0.1655, 0.5653], ["N", 0.8343, 0.4995, 0.5641], ["N", 0.0011, 0.8321, 0.565], ["N", 0.0019, 0.3327, 0.5636], ["Ga", 0.167, 0.6666, 0.5246], ["Ga", 0.3333, 0.9992, 0.5247], ["Ga", 0.1662, 0.166, 0.525], ["Ga", 0.3331, 0.5004, 0.525], ["Ga", 0.4986, 0.8335, 0.5243], ["Ga", 0.4998, 0.3329, 0.5246], ["Ga", 0.6677, 0.6668, 0.5246], ["Ga", 0.8344, 0.0007, 0.5243], ["Ga", 0.6661, 0.166, 0.5248], ["Ga", 0.8338, 0.5003, 0.5243], ["Ga", 0.0004, 0.8332, 0.5247], ["Ga", 0.0005, 0.3336, 0.5241], ["N", 0.0, 0.5, 0.5113], ["N", 0.1667, 0.8333, 0.5113], ["N", 0.0, 0.0, 0.5113], ["N", 0.1667, 0.3333, 0.5113], ["N", 0.3333, 0.6667, 0.5113], ["N", 0.3333, 0.1667, 0.5113], ["N", 0.5, 0.5, 0.5113], ["N", 0.6667, 0.8333, 0.5113], ["N", 0.5, 0.0, 0.5113], ["N", 0.6667, 0.3333, 0.5113], ["N", 0.8333, 0.6667, 0.5113], ["N", 0.8333, 0.1667, 0.5113], ["Ga", 0.0, 0.5, 0.471], ["Ga", 0.1667, 0.8333, 0.471], ["Ga", 0.0, 0.0, 0.471], ["Ga", 0.1667, 0.3333, 0.471], ["Ga", 0.3333, 0.6667, 0.471], ["Ga", 0.3333, 0.1667, 0.471], ["Ga", 0.5, 0.5, 0.471], ["Ga", 0.6667, 0.8333, 0.471], ["Ga", 0.5, 0.0, 0.471], ["Ga", 0.6667, 0.3333, 0.471], ["Ga", 0.8333, 0.6667, 0.471], ["Ga", 0.8333, 0.1667, 0.471], ["N", 0.1667, 0.6667, 0.4578], ["N", 0.3333, 1.0, 0.4578], ["N", 0.1667, 0.1667, 0.4578], ["N", 0.3333, 0.5, 0.4578], ["N", 0.5, 0.8333, 0.4578], ["N", 0.5, 0.3333, 0.4578], ["N", 0.6667, 0.6667, 0.4578], ["N", 0.8333, 1.0, 0.4578], ["N", 0.6667, 0.1667, 0.4578], ["N", 0.8333, 0.5, 0.4578], ["N", 0.0, 0.8333, 0.4578], ["N", 1.0, 0.3333, 0.4578], ["Ga", 0.1667, 0.6667, 0.4175], ["Ga", 0.3333, 1.0, 0.4175], ["Ga", 0.1667, 0.1667, 0.4175], ["Ga", 0.3333, 0.5, 0.4175], ["Ga", 0.5, 0.8333, 0.4175], ["Ga", 0.5, 0.3333, 0.4175], ["Ga", 0.6667, 0.6667, 0.4175], ["Ga", 0.8333, 1.0, 0.4175], ["Ga", 0.6667, 0.1667, 0.4175], ["Ga", 0.8333, 0.5, 0.4175], ["Ga", 0.0, 0.8333, 0.4175], ["Ga", 1.0, 0.3333, 0.4175], ["N", 0.0, 0.5, 0.4043], ["N", 0.1667, 0.8333, 0.4043], ["N", 0.0, 0.0, 0.4043], ["N", 0.1667, 0.3333, 0.4043], ["N", 0.3333, 0.6667, 0.4043], ["N", 0.3333, 0.1667, 0.4043], ["N", 0.5, 0.5, 0.4043], ["N", 0.6667, 0.8333, 0.4043], ["N", 0.5, 0.0, 0.4043], ["N", 0.6667, 0.3333, 0.4043], ["N", 0.8333, 0.6667, 0.4043], ["N", 0.8333, 0.1667, 0.4043], ["Ga", 0.0, 0.5, 0.364], ["Ga", 0.1667, 0.8333, 0.364], ["Ga", 0.0, 0.0, 0.364], ["Ga", 0.1667, 0.3333, 0.364], ["Ga", 0.3333, 0.6667, 0.364], ["Ga", 0.3333, 0.1667, 0.364], ["Ga", 0.5, 0.5, 0.364], ["Ga", 0.6667, 0.8333, 0.364], ["Ga", 0.5, 0.0, 0.364], ["Ga", 0.6667, 0.3333, 0.364], ["Ga", 0.8333, 0.6667, 0.364], ["Ga", 0.8333, 0.1667, 0.364], ["N", 0.1667, 0.6667, 0.3508], ["N", 0.3333, 1.0, 0.3508], ["N", 0.1667, 0.1667, 0.3508], ["N", 0.3333, 0.5, 0.3508], ["N", 0.5, 0.8333, 0.3508], ["N", 0.5, 0.3333, 0.3508], ["N", 0.6667, 0.6667, 0.3508], ["N", 0.8333, 1.0, 0.3508], ["N", 0.6667, 0.1667, 0.3508], ["N", 0.8333, 0.5, 0.3508], ["N", 0.0, 0.8333, 0.3508], ["N", 1.0, 0.3333, 0.3508], ["H", 0.3333, 1.0, 0.3298], ["H", 0.1667, 0.1667, 0.3298], ["H", 0.3333, 0.5, 0.3298], ["H", 0.5, 0.8333, 0.3298], ["H", 0.6667, 0.6667, 0.3298], ["H", 0.6667, 0.1667, 0.3298], ["H", 0.8333, 0.5, 0.3298], ["H", 0.0, 0.8333, 0.3298], ["H", 1.0, 0.3333, 0.3298], ["Ga", 0.9998, 0.495, 0.0004], ["Ga", 0.1637, 0.8309, 0.0025], ["Ga", 0.9982, 0.9985, 0.9991], ["Ga", 0.1665, 0.3328, 1.0], ["Ga", 0.3363, 0.6691, 0.001], ["Ga", 0.3302, 0.1661, 0.002], ["Ga", 0.4973, 0.502, 0.0003], ["Ga", 0.6685, 0.838, 0.001], ["Ga", 0.4976, 0.0034, 0.9984], ["Ga", 0.6651, 0.3368, 0.9997], ["Ga", 0.8318, 0.6661, 0.999], ["Ga", 0.8381, 0.1715, 0.9977], ["N", 0.1659, 0.6652, 0.0136], ["N", 0.3315, 0.9992, 0.014], ["N", 0.162, 0.164, 0.0135], ["N", 0.3315, 0.4998, 0.0137], ["N", 0.5033, 0.8405, 0.0131], ["N", 0.497, 0.3341, 0.0136], ["N", 0.6675, 0.6691, 0.0132], ["N", 0.8351, 0.0046, 0.0127], ["N", 0.6679, 0.1693, 0.0112], ["N", 0.8351, 0.5023, 0.0127], ["N", 0.9965, 0.8315, 0.0131], ["N", 0.001, 0.3315, 0.014], ["Ga", 0.1664, 0.6659, 0.0536], ["Ga", 0.3338, 1.0, 0.0538], ["Ga", 0.1654, 0.1663, 0.0534], ["Ga", 0.3328, 0.4995, 0.0535], ["Ga", 0.5007, 0.835, 0.0533], ["Ga", 0.4998, 0.3338, 0.0535], ["Ga", 0.6671, 0.667, 0.0533], ["Ga", 0.8341, 0.0016, 0.0529], ["Ga", 0.6673, 0.1668, 0.0523], ["Ga", 0.834, 0.5008, 0.053], ["Ga", 0.9989, 0.8331, 0.0534], ["Ga", 0.0001, 0.3326, 0.0535], ["N", 0.0, 0.5, 0.0667], ["N", 0.1667, 0.8333, 0.0667], ["N", 0.0, 0.0, 0.0667], ["N", 0.1667, 0.3333, 0.0667], ["N", 0.3333, 0.6667, 0.0667], ["N", 0.3333, 0.1667, 0.0667], ["N", 0.5, 0.5, 0.0667], ["N", 0.6667, 0.8333, 0.0667], ["N", 0.5, 0.0, 0.0667], ["N", 0.6667, 0.3333, 0.0667], ["N", 0.8333, 0.6667, 0.0667], ["N", 0.8333, 0.1667, 0.0667], ["Ga", 0.0, 0.5, 0.107], ["Ga", 0.1667, 0.8333, 0.107], ["Ga", 0.0, 0.0, 0.107], ["Ga", 0.1667, 0.3333, 0.107], ["Ga", 0.3333, 0.6667, 0.107], ["Ga", 0.3333, 0.1667, 0.107], ["Ga", 0.5, 0.5, 0.107], ["Ga", 0.6667, 0.8333, 0.107], ["Ga", 0.5, 0.0, 0.107], ["Ga", 0.6667, 0.3333, 0.107], ["Ga", 0.8333, 0.6667, 0.107], ["Ga", 0.8333, 0.1667, 0.107], ["N", 0.1667, 0.6667, 0.1202], ["N", 0.3333, 1.0, 0.1202], ["N", 0.1667, 0.1667, 0.1202], ["N", 0.3333, 0.5, 0.1202], ["N", 0.5, 0.8333, 0.1202], ["N", 0.5, 0.3333, 0.1202], ["N", 0.6667, 0.6667, 0.1202], ["N", 0.8333, 1.0, 0.1202], ["N", 0.6667, 0.1667, 0.1202], ["N", 0.8333, 0.5, 0.1202], ["N", 0.0, 0.8333, 0.1202], ["N", 1.0, 0.3333, 0.1202], ["Ga", 0.1667, 0.6667, 0.1605], ["Ga", 0.3333, 1.0, 0.1605], ["Ga", 0.1667, 0.1667, 0.1605], ["Ga", 0.3333, 0.5, 0.1605], ["Ga", 0.5, 0.8333, 0.1605], ["Ga", 0.5, 0.3333, 0.1605], ["Ga", 0.6667, 0.6667, 0.1605], ["Ga", 0.8333, 1.0, 0.1605], ["Ga", 0.6667, 0.1667, 0.1605], ["Ga", 0.8333, 0.5, 0.1605], ["Ga", 0.0, 0.8333, 0.1605], ["Ga", 1.0, 0.3333, 0.1605], ["N", 0.0, 0.5, 0.1737], ["N", 0.1667, 0.8333, 0.1737], ["N", 0.0, 0.0, 0.1737], ["N", 0.1667, 0.3333, 0.1737], ["N", 0.3333, 0.6667, 0.1737], ["N", 0.3333, 0.1667, 0.1737], ["N", 0.5, 0.5, 0.1737], ["N", 0.6667, 0.8333, 0.1737], ["N", 0.5, 0.0, 0.1737], ["N", 0.6667, 0.3333, 0.1737], ["N", 0.8333, 0.6667, 0.1737], ["N", 0.8333, 0.1667, 0.1737], ["Ga", 0.0, 0.5, 0.214], ["Ga", 0.1667, 0.8333, 0.214], ["Ga", 0.0, 0.0, 0.214], ["Ga", 0.1667, 0.3333, 0.214], ["Ga", 0.3333, 0.6667, 0.214], ["Ga", 0.3333, 0.1667, 0.214], ["Ga", 0.5, 0.5, 0.214], ["Ga", 0.6667, 0.8333, 0.214], ["Ga", 0.5, 0.0, 0.214], ["Ga", 0.6667, 0.3333, 0.214], ["Ga", 0.8333, 0.6667, 0.214], ["Ga", 0.8333, 0.1667, 0.214], ["N", 0.1667, 0.6667, 0.2272], ["N", 0.3333, 1.0, 0.2272], ["N", 0.1667, 0.1667, 0.2272], ["N", 0.3333, 0.5, 0.2272], ["N", 0.5, 0.8333, 0.2272], ["N", 0.5, 0.3333, 0.2272], ["N", 0.6667, 0.6667, 0.2272], ["N", 0.8333, 1.0, 0.2272], ["N", 0.6667, 0.1667, 0.2272], ["N", 0.8333, 0.5, 0.2272], ["N", 0.0, 0.8333, 0.2272], ["N", 1.0, 0.3333, 0.2272], ["H", 0.3333, 1.0, 0.2482], ["H", 0.1667, 0.1667, 0.2482], ["H", 0.3333, 0.5, 0.2482], ["H", 0.5, 0.8333, 0.2482], ["H", 0.6667, 0.6667, 0.2482], ["H", 0.6667, 0.1667, 0.2482], ["H", 0.8333, 0.5, 0.2482], ["H", 0.0, 0.8333, 0.2482], ["H", 1.0, 0.3333, 0.2482], ["Zn", 0.3582, 0.2571, 0.6958], ["N", 0.1573, 0.4939, 0.6607], ["O", 0.9394, 0.1493, 0.8663], ["O", 0.2234, 0.3084, 0.7068], ["Zn", 0.8294, 0.0049, 0.6342], ["O", 0.4492, 0.3128, 0.7329], ["O", 0.8224, 0.4397, 0.8501], ["O", 0.2975, 0.142, 0.9644], ["O", 0.8754, 0.9119, 0.903], ["O", 0.5883, 0.2559, 0.8101], ["O", 0.8772, 0.2007, 0.9605], ["Ta", 0.1555, 0.6352, 0.6368], ["N", 0.0154, 0.7002, 0.8831], ["N", 0.2954, 0.8419, 0.9134], ["Ta", 0.2971, 0.9687, 0.9422], ["N", 0.7223, 0.182, 0.8431], ["Ta", 0.5091, 0.8454, 0.6379], ["O", 0.8596, 0.1816, 0.6145], ["Ta", 0.0122, 0.3175, 0.6388], ["O", 0.4644, 0.0237, 0.9613], ["O", 0.3375, 0.1444, 0.6152], ["O", 0.3113, 0.7464, 0.7926], ["O", 0.8467, 0.3901, 0.77], ["Ta", 0.9176, 0.6433, 0.8485], ["O", 0.0113, 0.2109, 0.7661], ["Ta", 0.2411, 0.2229, 0.9333], ["O", 0.1456, 0.4816, 0.7185], ["O", 0.8864, 0.0185, 0.8194], ["N", 0.6114, 0.8313, 0.7929], ["O", 0.4995, 0.5245, 0.9628], ["Ta", 0.5141, 0.4958, 0.74], ["O", 0.7002, 0.5843, 0.7528], ["Ta", 0.284, 0.8192, 0.8276], ["O", 0.1671, 0.9605, 0.6577], ["Zn", 0.5186, 0.3382, 0.8877], ["Ta", 0.7722, 0.1614, 0.6838], ["O", 0.0996, 0.2421, 0.915], ["O", 0.1446, 0.3153, 0.6158], ["N", 0.1864, 0.2397, 0.8157], ["Ta", 0.2779, 0.5008, 0.6925], ["O", 0.8612, 0.6599, 0.6164], ["N", 0.6932, 0.5107, 0.6651], ["O", 0.8317, 0.7524, 0.85], ["Ta", 0.8128, 0.8323, 0.9401], ["O", 0.3853, 0.8878, 0.663], ["O", 0.6522, 0.8722, 0.6119], ["Ta", 0.4506, 0.883, 0.8899], ["O", 0.5, 0.9513, 0.8262], ["O", 0.9451, 0.168, 0.665], ["N", 0.8342, 0.3353, 0.6638], ["Ta", 0.3535, 0.0435, 0.644], ["O", 0.5849, 0.069, 0.7002], ["Ta", 0.0143, 0.333, 0.9362], ["O", 0.3522, 0.6923, 0.9642], ["O", 0.8834, 0.2955, 0.9049], ["Zn", 0.1092, 0.9053, 0.8908], ["O", 0.4371, 0.2449, 0.8565], ["Zn", 0.9415, 0.4287, 0.7114], ["Zn", 0.8226, 0.1998, 0.7561], ["Ta", 0.6875, 0.9848, 0.819], ["O", 0.0691, 0.9956, 0.8597], ["O", 0.9657, 0.3379, 0.8205], ["O", 0.3639, 0.4088, 0.6648], ["O", 0.8107, 0.6692, 0.9595], ["Zn", 0.495, 0.6941, 0.9422], ["O", 0.7479, 0.1428, 0.7919], ["Ta", 0.8958, 0.2908, 0.8661], ["O", 0.0052, 0.6547, 0.6575], ["O", 0.8813, 0.803, 0.67], ["N", 0.8715, 0.2249, 0.7178], ["O", 0.4213, 0.357, 0.9208], ["Ta", 0.785, 0.3373, 0.8113], ["O", 0.3676, 0.7027, 0.6962], ["Ta", 0.0186, 0.2046, 0.8052], ["O", 0.6919, 0.3581, 0.6147], ["Zn", 0.1812, 0.6551, 0.9478], ["O", 0.6555, 0.3789, 0.9639], ["O", 0.8234, 0.5404, 0.8049], ["O", 0.1587, 0.8124, 0.6166], ["O", 0.5442, 0.8234, 0.9112], ["O", 0.9693, 0.9598, 0.9615], ["Ta", 0.1509, 0.6306, 0.887], ["O", 0.0267, 0.7346, 0.7678], ["Ta", 0.5391, 0.537, 0.6521], ["O", 0.9625, 0.9531, 0.617], ["O", 0.1582, 0.8227, 0.9635], ["Ta", 0.8619, 0.5732, 0.7653], ["N", 0.1472, 0.5267, 0.9177], ["O", 0.68, 0.9871, 0.6602], ["O", 0.4164, 0.5553, 0.7639], ["Ta", 0.4529, 0.7416, 0.7724], ["N", 0.2184, 0.0547, 0.9161], ["Zn", 0.0701, 0.2686, 0.7297], ["O", 0.1679, 0.3164, 0.9619], ["O", 0.5444, 0.7069, 0.6565], ["Ta", 0.9935, 0.826, 0.641], ["Ta", 0.508, 0.1325, 0.8423], ["O", 0.4892, 0.5591, 0.7066], ["O", 0.065, 0.4751, 0.8642], ["Ta", 0.812, 0.4726, 0.6416], ["Zn", 0.23, 0.124, 0.8357], ["O", 0.681, 0.4417, 0.9069], ["O", 0.5216, 0.0728, 0.8806], ["N", 0.3068, 0.9985, 0.8317], ["N", 0.0069, 0.4871, 0.6166], ["N", 0.3212, 0.7469, 0.8623], ["Zn", 0.0944, 0.741, 0.7296], ["O", 0.6621, 0.6697, 0.9217], ["O", 0.0197, 0.4799, 0.9634], ["N", 0.3404, 0.7001, 0.6182], ["O", 0.2661, 0.8871, 0.7182], ["N", 0.9152, 0.5794, 0.7218], ["Ta", 0.6318, 0.4952, 0.9393], ["Ta", 0.4228, 0.8885, 0.7065], ["O", 0.4855, 0.0005, 0.6177], ["O", 0.6824, 0.8492, 0.9622], ["O", 0.0835, 0.7155, 0.8271], ["O", 0.4896, 0.8559, 0.7409], ["Zn", 0.8377, 0.6327, 0.6925], ["Ta", 0.8803, 0.9457, 0.8642], ["O", 0.6905, 0.9086, 0.8548], ["O", 0.4289, 0.1736, 0.671], ["O", 0.5257, 0.5113, 0.6149]]}, "definitions": "The barrier for holes is the channel's valence edge less the insulator's, and that for electrons is the insulator's conduction edge less the channel's. By our own rule, the glass's valence edge passes over one filled level for every 20 anions, which in oxides usually puts it 0.2 to 0.7 eV under the highest, and with nitrogen can put it further. Its conduction edge passes over up to as many empty levels that are spread over fewer than ten atoms.", "run_times": ["r²SCAN and HSE06 on the channel's crystal (4 atoms): 11 s on 16 vCPUs (Intel Xeon).", "melt, quench and vibrations of the glass with PET-MAD, 6 runs (106 atoms): 2,419 to 3,362 s each on 4 vCPUs (AMD EPYC).", "r²SCAN relaxation of the glass in the DFT code, 6 runs (106 atoms): 447 to 1,446 s each on 16 vCPUs (Intel Xeon).", "levels of the glass in the DFT code, once with HSE06 and twice with dielectric-dependent PBE0, 6 runs (106 atoms): 379 to 686 s each on 16 vCPUs (Intel Xeon).", "melt and quench of the insulator on the channel with PET-MAD, 10 runs (291 atoms): 920 to 1,784 s each on 16 vCPUs (AMD EPYC, Intel Xeon).", "r²SCAN relaxation of the stack in the DFT code, 10 runs (381 atoms): 364 to 1,590 s each on 16 vCPUs (Intel Xeon)."]}